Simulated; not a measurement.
{"formula": "Pd3Sn2", "space_group": "Ibam", "property": "orbital make-up of the electronic states", "method": {"name": "r²SCAN, with Löwdin's projections of the states", "program": "our DFT code", "known_error": "In our tests on 61 crystals, our DFT code and VASP agreed within 0.05 eV on a centre and 1 point on a share nine times in ten, but another choice of orbitals often changes a share by 10 to 60% of itself, and typically moves a centre by 0.1 eV, or by 0.3 for an early metal's d and 0.7 for a metal's p."}, "notes": ["Our DFT code projects the states on free atoms' orbitals, made orthogonal by Löwdin's method, and our own script averages over energy, so counts and shares are approximate.", "A shell's centre is the mean energy of the middle 80% of its filled states, over all its element's atoms, and its marks are the means around their 10% and 90% points. Its count includes its share of the bonds, so a formally empty shell has one too.", "Energies are from the Fermi level, and states are counted down to −12 eV, or −17 for Sn 5s and Sn 5p. A shell may have gaps between its marks, so its centre is a mean and needn't be a level. Weight in a distant band can pull a mark far out, and the centre too.", "Densities of states are of both spins, and are converged to about 5%, except beside narrow peaks and in dips. Those at the Fermi level are averaged over about 0.1 eV, so beside a steep edge they take in its tail.", "The rest of the states lies in shells that aren't named, such as most elements' outer s, or in no orbital, as between the atoms. Most metals' empty p shells aren't projected on, so their neighbours' counts and shares take in part of that weight.", "These states are calculated without spin–orbit coupling, which would split Sn 5p."], "caution": "The crystal's structure or ground state is in some doubt; see the notes after the results.", "values": {"filled_shells": {"Pd 4d": {"electrons_per_atom": 9.4, "centre_eV": -3.08, "lower_mark_eV": -4.7, "upper_mark_eV": -1.5}, "Sn 5s": {"electrons_per_atom": 1.5, "centre_eV": -7.38, "lower_mark_eV": -9.5, "upper_mark_eV": -1.4}, "Sn 5p": {"electrons_per_atom": 2.4, "centre_eV": -3.44, "lower_mark_eV": -6.3, "upper_mark_eV": -0.6}}, "states_at_the_fermi_level_per_eV_per_atom": 0.41, "mean_states_per_eV_per_atom_in_ranges_from_the_fermi_level": {"−1.5 to 0 eV": 0.6, "−0.3 to 0 eV": 0.39, "0 to 0.3 eV": 0.41, "0 to 1.5 eV": 0.34}, "shares_at_the_fermi_level_percent": {"Sn 5p": 42, "Pd 4d": 37, "Sn 5s": 11, "the rest": 11}, "states_at_the_fermi_level_per_eV_per_atom_of_its_element": {"Pd 4d": 0.25, "Sn 5s": 0.11, "Sn 5p": 0.43}}, "structure": {"cell": {"a": 6.612, "b": 10.728, "c": 5.286}, "sites": [["Pd", "4a", 0, 0, 0.25], ["Pd", "8j", 0.1444, 0.4027, 0], ["Sn", "8j", 0.2524, 0.1609, 0]], "relaxed_in": "r²SCAN", "starting_structure": "a calculated one from the Alexandria database"}, "ground_state": {"method": "r²SCAN", "program": "our DFT code", "energy_above_hull_meV_per_atom": 95, "magnetic_order": "none"}, "notes_on_the_results": {"notes": ["Within 1.5 eV of the Fermi level the density of states, per eV and atom and averaged over about 0.1 eV, is highest (0.98) at −1.40 eV. Within 1.5 eV of the Fermi level it is lowest (0.27) at the upper end of that range.", "The remaining notes are on the crystal's structure and ground state.", "Another structure of this formula, one built by analogy with a form of Ni₃Sn₂, in space group Pnma, lies 80 meV per atom below the crystal."]}, "run_times": {"this_property": ["Our DFT code, r²SCAN single point with density of states (10 atoms, 8×8×8 k-mesh, 14×14×14 k-mesh for the density of states): 52 s on 16 vCPUs (Intel Xeon)."]}}